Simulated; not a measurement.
{"title": "Dissociative adsorption, on bare Ti(0001): SiH₄ dissociates at its bond to H", "sort": "dissociative adsorption", "process": "Steps of this sort occur in chemical vapour and atomic layer deposition. These molecules and this surface are one of many combinations that were calculated for comparison, and need not be a working process.", "equation": "SiH₄ → SiH₃* + H*", "notation": "A star marks what is bound to the surface.", "surface": "bare Ti(0001)", "molecules": ["SiH₄, silane"], "series": [{"series": "on several surfaces: SiH₄ dissociates at its bond to H", "what_changes": "the surface", "here": "bare Ti(0001)"}], "method": {"slab": "The slab was cut from the bulk crystal, with 4 atomic layers. The lowest 2 are held at the bulk's places. The cell has r²SCAN+rVV10's own lattice constants. For this record DFT relaxed all but the 32 held atoms of the slab's 64 (Ti₆₄), in a periodic cell of 11.71 by 11.71 Å at 120° (1.19 nm²) that is 25 Å high.", "dft": "Plane-wave PAW DFT in our DFT code, with a cutoff of 510 eV (around which the plane waves fade out), a 3×3 mesh of k-points centred on Γ, Gaussian smearing of 0.2 eV and a dipole correction. Each gas is one molecule in a box, at the same cutoff. Structures were converged on r²SCAN+rVV10's own forces, to 0.03 eV/Å unless a doubt says otherwise, by our optimiser, in which a learned potential only chooses the next point. Each energy is then a single point with a search for lower electronic states, magnetic ones included. That search keeps the metal's magnetic order.", "search": "Paths were searched with the potential PET-MAD (PET-MAD-S 1.6, learned from r²SCAN without spin), with D3(BJ) added. From 6 choices of reacting atoms it relaxed 160 poses with the bonds half made, tried to climb from 28 of them to saddles, and drove the bonds from 20 other starts, and found 20 paths, repeats included. The choices were of these sorts: over one Ti atom; with the molecule's Si brought to a Ti atom bonded to nine Ti, and its H to a Ti atom bonded to nine Ti; with only the ligand brought to a Ti atom bonded to nine Ti. A second learned potential made 78 further searches for saddles and relaxed 200 poses of the adsorbed gas. One of the lowest paths was then tried in DFT. A lower path, or another reaction altogether, may exist. Any barrier between the gas and the path's start wasn't searched for in DFT.", "zero_point_terms": "They are harmonic, from the vibrations of 6 atoms at and around the reacting bonds, with all the others held. Each is for r²SCAN+rVV10's own states, and needn't suit a method whose value is between others."}, "known_errors": ["This sort of step missed our check against measurements. Against 10 barriers from the gas to the dissociation of H₂, CH₄ and NH₃ on elemental metals, derived from experiments, r²SCAN+rVV10 was off by 0.34 eV on average (55% of their mean size), and too low in 9. Of 24 differences over 0.3 eV between those cases, r²SCAN+rVV10 had the right sign in 24, and was off by 0.26 eV (35%) on average. Most of the references are for a rigid face, where ours relaxes. That of H₂ on Ru is on the way in from the gas, where ours is a later saddle. No precursor was checked.", "In 97 random steps of this kind, searched with one potential, a second search with twice the tries found a path more than 0.1 eV lower, or one with no barrier, in 16, where barriers averaged 0.9 eV. Three slower ones hadn't ended, and neither search can find a mechanism that wasn't among its routes.", "On our structures, mostly of non-metals, VASP's single points repeated 133 of r²SCAN+rVV10's barriers to 0.008 eV on average (1% of their mean size), and 159 reaction energies to 0.012 eV (1%). A finer k-mesh moved such values by under 0.01 eV on average (under 1%), and by 0.17 eV at most.", "Energies are electronic ones, extrapolated to no smearing, with no zero-point, thermal or entropy terms and no spin–orbit coupling. They hold for this slab and coverage, and the slab's size wasn't varied for this case."], "doubts": ["Some of these results are doubtful; see the notes after them."], "reacting_bonds": {"site_and_mechanism": "with only the ligand brought to a Ti atom bonded to nine Ti", "bonds_to_break": ["Si65–H67"], "pairs_that_the_search_drew_together": ["H67–Ti57"]}, "outcome": "No barrier was found along this path. DFT followed it downhill to the reacted state. It starts 0.21 eV below the reactants apart, with the gas's nearest atom 2.9 Å from one of the surface's.", "values": [{"quantity": "barrier from the path's start to its end", "definition": "No saddle was found, in r²SCAN+rVV10. The other methods didn't test that.", "eV": {"r²SCAN+rVV10": 0.0}}, {"quantity": "reaction energy, with further reactions", "definition": "The energy of the path's end less that of the reactants apart. It's negative where the step releases energy. The product is the minimum in which this path ends, and may not be the lowest. It isn't that of the equation as written, since other bonds have changed too (in the path's end, Ti51–H68, Ti55–H68, Ti55–H69, Ti56–H68, Ti57–Si65, Ti59–H69, Ti60–Si65, Ti60–H69 and 2 more formed, and Si65–H68 and Si65–H69 parted).", "eV": {"r²SCAN+rVV10": -4.57, "rev-vdW-DF2": -4.42, "RPBE": -3.7}, "zero_point_term_to_add_eV": {"r²SCAN+rVV10": -0.05}}, {"quantity": "reaction energy to the lowest product found", "definition": "The same equation's energy, to the lowest product of a separate search over sites and conformers, which a learned potential proposed and DFT relaxed. No path to that product was calculated. This case's series take this value. Its route or site, before it relaxed: over one Ti atom. In it Si65 is bonded to H69, H66, H68, Ti60, Ti61 and Ti57; H67 is bonded to Ti58, Ti62 and Ti57.", "eV": {"r²SCAN+rVV10": -2.82, "rev-vdW-DF2": -2.77, "RPBE": -2.13}}], "notes": ["rev-vdW-DF2's values are less sure, since the program warned of the surface before the step and the path's end (unconfirmed state).", "In rev-vdW-DF2 the atoms' moments differ much from r²SCAN+rVV10's in the surface before the step and the path's end.", "In RPBE the atoms' moments differ much from r²SCAN+rVV10's in the surface before the step and the path's end."], "states": {"about": "All of these are r²SCAN+rVV10's, unless a key names another method. An atom's number is its place in the cell, and a bonded neighbour is any atom within about 1.3 times the sum of the covalent radii, which at a saddle can be a mere contact. Energies count from the surface before the step, with any arriving gas far away. Stiff vibrations are the harmonic ones above 1300 cm⁻¹, of the atoms around the reacting bonds alone. Bader's charges are left out where their basins were doubtful, and on a slab with covalent bonds between like atoms, where their signs can mislead. Löwdin's are on another scale, and are too positive by the electrons that their orbitals miss, as their mean shows. Atoms' moments are Hirshfeld's. Where a molecule has no bound empty level, its LUMO is a state of its box. A d band's centre is taken from 10 eV below the Fermi level to 5 eV above. The dipole is the whole cell's, and is positive where its positive end is on top.", "in_order": [{"state": "the surface before the step", "is": "a minimum", "bonded_neighbours_Å": {"Ti57": "9 Ti at 2.77 to 2.93"}, "loewdin_charges_e": {"Ti57": 0.2, "mean of all atoms": 0.18}, "moments_muB": {"cell": 0.58, "Ti57": -1.5}, "work_function_eV": 4.06, "d_band_centres_from_the_fermi_level_eV": {"Ti57": 1.01}, "cell's_moment_by_method_muB": {"r²SCAN+rVV10": 0.6, "rev-vdW-DF2": 13.9, "RPBE": 1.9}, "dipole_e_Å": 0.01}, {"state": "the arriving gas", "is": "a molecule of SiH₄", "lengths_Å": {"Si65–H67": 1.48}, "stiff_vibrations_per_cm": [2237, 2242, 2242, 2244], "bonded_neighbours_Å": {"Si65": "H66 1.48, H68 1.48, H67 1.48, H69 1.48", "H67": "Si65 1.48"}, "bader_charges_e": {"Si65": 2.77, "H67": -0.69}, "loewdin_charges_e": {"Si65": 0.56, "H67": -0.08, "mean of all atoms": 0.05}, "homo_lumo_gap_eV": {"r²SCAN+rVV10": 8.81}}, {"state": "the path's start", "is": "no minimum, but the point from which DFT's free relaxation began, as the potential's search placed it", "energy_eV": -0.21, "lengths_Å": {"Si65–H67": 1.49, "H67–Ti57": 2.94}}, {"state": "the path's end", "is": "a minimum", "energy_eV": -4.57, "lengths_Å": {"Si65–H67": 3.8, "H67–Ti57": 1.99}, "stiff_vibrations_per_cm": [2144], "bonded_neighbours_Å": {"Ti57": "H67 1.99, 9 Ti at 2.82 to 3.08, Si65 2.89", "Si65": "H66 1.50, Ti61 2.45, Ti60 2.54, Ti64 2.82, Ti57 2.89", "H67": "Ti53 1.96, Ti56 1.97, Ti57 1.99"}, "loewdin_charges_e": {"Ti57": 0.42, "Si65": -0.48, "H67": -0.34, "mean of all atoms": 0.16}, "moments_muB": {"cell": 5.97, "Ti57": -1.01, "Si65": 0.06, "H67": -0.05}, "work_function_eV": 4.36, "dipole_e_Å": -0.18, "other_bonds_since_the_reactants": "Ti51–H68, Ti53–H67, Ti55–H68, Ti55–H69, Ti56–H67, Ti56–H68, Ti57–Si65, Ti59–H69 and 4 more formed, and Si65–H68 and Si65–H69 parted"}]}, "structures": {"about": "Positions in Å of the reacting groups and the atoms that hold them, with the vacuum along +z. The slab is periodic in its plane, so two bonded atoms may be printed a cell apart. The minima and saddles are r²SCAN+rVV10's.", "the path's start": "Ti51 10.26 5.90 12.98; Ti53 4.40 0.82 12.97; Ti55 7.33 -4.25 12.98; Ti56 5.87 -1.70 12.97; Ti57 7.33 0.82 13.04; Ti59 10.26 -4.25 12.97; Ti60 8.80 -1.71 12.96; Ti61 10.26 0.82 12.97; Ti64 11.72 -1.70 12.98; Si65 7.80 -0.02 17.08; H66 7.80 0.75 18.35; H67 7.29 0.85 15.98; H68 6.92 -1.20 17.23; H69 9.18 -0.46 16.76", "the path's end": "Ti51 10.27 5.94 12.95; Ti53 4.49 0.78 13.03; Ti55 7.28 -4.19 12.99; Ti56 5.86 -1.72 13.02; Ti57 7.46 0.71 13.12; Ti59 10.17 -4.27 12.99; Ti60 8.81 -1.85 12.89; Ti61 10.33 0.98 12.76; Ti64 11.57 -1.57 13.11; Si65 9.64 -0.31 14.73; H66 9.59 -0.38 16.22; H67 5.90 -0.06 14.09; H68 5.84 -3.39 14.05; H69 8.72 -3.42 14.02"}, "notes_on_the_results": {"doubts": ["This slab's lowest state is magnetic in r²SCAN+rVV10, and more weakly so in RPBE, which wasn't checked against a measurement.", "The program warned of the lowest product in rev-vdW-DF2 (unconfirmed state).", "By the path's end, Ti51–H68, Ti55–H68, Ti55–H69, Ti56–H68, Ti57–Si65, Ti59–H69, Ti60–Si65, Ti60–H69 and 2 more formed, and Si65–H68 and Si65–H69 parted too. The equation doesn't show that, and the energies include it.", "An adsorbate that quenches this slab's large moments in r²SCAN+rVV10 pays for that, so it may bind too weakly there."]}, "run_times": ["search for the step's paths with the learned potential PET-MAD and D3(BJ) (69 atoms): 1,129 s on 16 vCPUs (AMD EPYC).", "first guesses at the step's saddles with the learned potential PET-MAD and D3(BJ) (69 atoms): 147 s on 16 vCPUs (Intel Xeon).", "searches for saddles and their ends with a learned potential, and not DFT, 2 runs (69 atoms): 6 to 38 s each on one shared H100.", "relaxations with a learned potential, and not DFT, 2 runs (69 atoms): 27 to 29 s each on one shared H100.", "checks of the proposed structures with the learned potential PET-MAD and D3(BJ), 2 runs (69 atoms): 14 to 108 s each on 8 vCPUs (AMD EPYC, Intel Xeon).", "r²SCAN+rVV10 relaxation in our DFT code, with the learned potential PET-MAD choosing the steps, 4 runs (64 to 69 atoms): 275 to 3,023 s each on 32 vCPUs (AMD EPYC, Intel Xeon).", "r²SCAN+rVV10 single point in our DFT code, with a search for lower electronic states, 6 runs (64 to 69 atoms): 269 to 718 s each on 32 vCPUs (AMD EPYC, Intel Xeon).", "r²SCAN+rVV10 relaxation of a molecule in our DFT code, with the learned potential PET-MAD choosing the steps (5 atoms): 16 s on 8 vCPUs (AMD EPYC).", "r²SCAN+rVV10 single point of a molecule in our DFT code, with a search for lower electronic states (5 atoms): 19 s on 8 vCPUs (AMD EPYC).", "r²SCAN+rVV10 search for saddles and their ends in our DFT code, with the learned potential PET-MAD choosing the steps (69 atoms): 3,876 s on 32 vCPUs (AMD EPYC).", "search for the lowest product with the learned potential PET-MAD and D3(BJ) (69 atoms): 315 s on 16 vCPUs (AMD EPYC).", "rev-vdW-DF2 single point in our DFT code, with a search for lower electronic states, 3 runs (64 to 69 atoms): 559 to 2,355 s each on 32 vCPUs (AMD EPYC, Intel Xeon).", "RPBE single point in our DFT code, with a search for lower electronic states, 3 runs (64 to 69 atoms): 214 to 266 s each on 32 vCPUs (AMD EPYC, Intel Xeon).", "rev-vdW-DF2 single point of a molecule in our DFT code, with a search for lower electronic states (5 atoms): 16 s on 8 vCPUs (AMD EPYC).", "RPBE single point of a molecule in our DFT code, with a search for lower electronic states (5 atoms): 9 s on 8 vCPUs (AMD EPYC).", "r²SCAN+rVV10 force constants by finite differences in our DFT code, 2 runs (64 to 69 atoms): 540 to 1,098 s each on 32 vCPUs (AMD EPYC, AMD EPYC 9755).", "r²SCAN+rVV10 force constants by finite differences in our DFT code (5 atoms): 67 s on 8 vCPUs (AMD EPYC)."]}